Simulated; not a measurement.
{"formula": "Y2PtGa2", "space_group": "C2/m", "property": "orbital make-up of the electronic states", "method": {"name": "r²SCAN, with Löwdin's projections of the states", "program": "our DFT code", "known_error": "In our tests on 61 crystals, our DFT code and VASP agreed within 0.05 eV on a centre and 1 point on a share nine times in ten, but another choice of orbitals often changes a share by 10 to 60% of itself, and typically moves a centre by 0.1 eV, or by 0.3 for an early metal's d and 0.7 for a metal's p."}, "notes": ["Our DFT code projects the states on free atoms' orbitals, made orthogonal by Löwdin's method, and our own script averages over energy, so counts and shares are approximate.", "A shell's centre is the mean energy of the middle 80% of its filled states, over all its element's atoms, and its marks are the means around their 10% and 90% points. Its count includes its share of the bonds, so a formally empty shell has one too.", "Energies are from the Fermi level, and states are counted down to −12 eV, or −17 for Y 4d, Ga 4s and Ga 4p. A shell may have gaps between its marks, so its centre is a mean and needn't be a level. Weight in a distant band can pull a mark far out, and the centre too.", "Densities of states are of both spins, and are converged to about 5%, except beside narrow peaks and in dips. Those at the Fermi level are averaged over about 0.1 eV, so beside a steep edge they take in its tail.", "The rest of the states lies in shells that aren't named, such as most elements' outer s, or in no orbital, as between the atoms. Most metals' empty p shells aren't projected on, so their neighbours' counts and shares take in part of that weight.", "The d shell of Y is wide enough to take in part of the neighbours' states, so its weight in the filled states and at the Fermi level can be too high.", "These states are calculated without spin–orbit coupling, which would split Pt 5d."], "structure": {"cell": {"a": 10.609, "b": 4.311, "c": 10.482, "beta": 116.99}, "sites": [["Y", "4i", 0.0088, 0, 0.329], ["Y", "4i", 0.1878, 0, 0.1169], ["Pt", "4i", 0.2741, 0, 0.662], ["Ga", "4i", 0.3543, 0, 0.4472], ["Ga", "4i", 0.4761, 0, 0.1111]], "relaxed_in": "r²SCAN", "starting_structure": "a calculated one from the Alexandria database"}, "values": {"filled_shells": {"Y 4d": {"electrons_per_atom": 1.9, "centre_eV": -2.14, "lower_mark_eV": -6.2, "upper_mark_eV": -0.3}, "Pt 5d": {"electrons_per_atom": 8.9, "centre_eV": -3.54, "lower_mark_eV": -4.7, "upper_mark_eV": -2.3}, "Ga 4s": {"electrons_per_atom": 1.2, "centre_eV": -6.43, "lower_mark_eV": -8.3, "upper_mark_eV": -2.2}, "Ga 4p": {"electrons_per_atom": 2.4, "centre_eV": -2.21, "lower_mark_eV": -5.6, "upper_mark_eV": -0.3}}, "states_at_the_fermi_level_per_eV_per_atom": 0.43, "mean_states_per_eV_per_atom_in_ranges_from_the_fermi_level": {"−1.5 to 0 eV": 0.67, "−0.3 to 0 eV": 0.71, "0 to 0.3 eV": 0.46, "0 to 1.5 eV": 0.51}, "shares_at_the_fermi_level_percent": {"Y 4d": 48, "Ga 4p": 35, "Pt 5d": 9, "Ga 4s": 2, "the rest": 6}, "states_at_the_fermi_level_per_eV_per_atom_of_its_element": {"Y 4d": 0.52, "Pt 5d": 0.19, "Ga 4s": 0.021, "Ga 4p": 0.38}}, "ground_state": {"method": "r²SCAN", "program": "our DFT code", "energy_above_hull_meV_per_atom": 16, "magnetic_order": "none"}, "notes_on_the_results": {"notes": ["Within 1.5 eV of the Fermi level the density of states, per eV and atom and averaged over about 0.1 eV, is highest (0.93) at +0.85 eV. It stays above half of that from +0.68 to +1.13 eV. Within 1.5 eV of the Fermi level it is lowest (0.36) at +1.35 eV."]}, "run_times": {"this_property": ["Our DFT code, r²SCAN single point with density of states (10 atoms, 9×9×9 k-mesh, 17×17×17 k-mesh for the density of states): 2.1 min on 16 vCPUs (AMD EPYC)."]}}